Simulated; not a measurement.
{"formula": "PbCrO(BO3)", "space_group": "Pnma", "property": "altermagnetism and spin splitting", "method": {"name": "r²SCAN+U (U = 1 eV on Cr)", "program": "dft", "known_error": "Its classing of a given order agreed with a second analysis for all 137 antiferromagnets in our tests, and r²SCAN overstated the largest splitting by 40% in the one metal that we set against photoemission (Yang et al., arXiv:2405.12575)."}, "notes": ["These values belong to the calculated collinear order, which may well not be the real one, and another order would have others.", "A mean splitting is over a k-mesh with points where symmetry allows no splitting, which in our tests made it typically 5% too low, and can hide most of a small one.", "The remaining notes are on the crystal's structure and ground state.", "In our tests on oxides, the gap in r²SCAN with a U missed measured ones by 0.5 eV on average, and was about as often too wide as too narrow.", "With spin–orbit coupling a gap in r²SCAN+U is usually too narrow, so it needn't be nearer the real one than the gap without.", "r²SCAN+U can choose the wrong magnetic order, or give one to a crystal that really has none."], "values": {"is_altermagnet": true, "largest_spin_moment_within_a_sphere_μB": 2.4, "wave_type": "d", "mean_splitting_in_the_top_1_eV_of_filled_states_eV": 0.009, "mean_splitting_in_the_bottom_1_eV_of_empty_states_eV": 0.014, "largest_splitting_in_those_filled_states_eV": 0.049, "is_clearly_below_other_sorts_of_order": false, "best_other_order_less_best_altermagnet_meV_per_magnetic_atom": null}, "structure": {"cell": {"a": 7.079, "b": 5.974, "c": 8.087}, "sites": [["Pb", "4c", 0.0698, 0.25, 0.3654], ["Cr", "4a", 0, 0, 0], ["B", "4c", 0.276, 0.25, 0.7652], ["O", "4c", 0.1688, 0.25, 0.9084], ["O", "4c", 0.3973, 0.25, 0.3772], ["O", "8d", 0.1695, 0.5501, 0.195]], "relaxed_in": "r²SCAN+U (U = 1 eV on Cr)", "starting_structure": "a measured one from the Crystallography Open Database"}, "ground_state": {"method": "r²SCAN+U", "program": "dft", "energy_above_hull_meV_per_atom": 0, "magnetic_order": "antiferromagnetic"}, "notes_on_the_results": {"notes": ["In the calculated order, spins are parallel out to 2.99 Å, and opposed in all of the Cr–Cr pairs at 5.37 Å and in none at 5.97 Å. The real crystal's pattern can be another.", "It is an altermagnet, of d-wave type. No translation or inversion takes one spin's atoms to the other's, but a twofold screw rotation does. So the two spins' bands are split, with a sign that changes across two surfaces through Γ. Of the orders that were searched, the best that isn't an altermagnet came out no higher than it. An order that alternates from cell to cell is no altermagnet. For each of the 7 distinct ways to double the cell, the one that is most like this order was also run, with no atom moved from this order's own relaxed structure. The lowest of those, which alternates across the (101) planes, lies within 0.5 meV per Cr of it, which is too close to rank.", "The splittings leave out spin–orbit coupling, and are between each band and the same band of the other spin at its k-point. The largest splitting found in the top 1 eV of the filled states is 0.049 eV, between −0.98 and −0.93 eV from the valence top, at a point near k = (0.25, 0.4, 0.25). Bands are paired in order of energy, which understates a splitting where they cross. Here k is in the reciprocal axes of the conventional cell."]}, "run_times": {"this_property": ["r²SCAN+U single point, 8 runs (spin-polarised): from 17 s (28 atoms, 64 k-points) to 62 s (56 atoms, 32 k-points) on 16 vCPUs (AMD EPYC), summing to 5.6 min."]}}